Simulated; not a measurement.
{"step": "SiI2CH3* → CH3* + SiI2*", "face": "tetragonal WSi₂(112)", "about": "Part of a network of reactions for the thermal atomic layer deposition of WSi2 on itself. The slab was cut from the crystal at rev-vdW-DF2's lattice (a = 3.226, c = 7.858 Å), and is 8.4 Å thick, with its lowest 57% of atoms held and Si outermost. In rev-vdW-DF2 it had the lowest surface energy of 19 endings of 9 low-index faces that aren't polar, each in its smallest cell, at chemical potentials midway between those of the film's equilibria with its two neighbouring solids. In rev-vdW-DF2's tests of this slab with Cl, CO and an adatom, a finer k-mesh than the energies' moved an energy of adsorption by up to 0.005 eV (0.3%), a wider cell (where the site was the same) by 0.04 eV (2.4%), and more held layers by 0.09 eV (5.5%), where the percentages are of those energies' mean size. Its outer atoms shift off their symmetric places, in patterns that lie within 0.02 eV a cell of one another. The film is taken to be this form of the crystal, though it may grow in another, or be amorphous.", "method": "Plane-wave PAW DFT in our DFT code. rev-vdW-DF2 made the structures and vibrations, from starts that learned potentials proposed, and r²SCAN+rVV10, optB88-vdW and RPBE are single points on those structures. optB88-vdW is close kin to rev-vdW-DF2, so their agreement shows little, and RPBE has no dispersion, so it binds large fragments too weakly. A star marks what is adsorbed. Each fragment is alone in its cell on a clean face, where a film that grows is crowded and rough. Energies are electronic, with no zero-point energy unless they say so. The slab is W24Si60, with its lowest 48 atoms held, in a cell of 1.24 nm² by 25 Å, with a dipole correction. Its k-mesh is 2×2 shifted for structures and 3×3 for energies, which are extrapolated from a Gaussian smearing of 0.2 eV. Each energy had a search for lower electronic states. rev-vdW-DF2's also tested for a magnet, and the other methods have spin only where it found one. Wavenumbers are with the slab held still, so by the reduced mass the stretch of a bond to one of its atoms is too low, by up to about half where that atom is much the lighter. Reactants and products are each at their lowest found, and apart, from runs that aren't among those timed here. Atoms count as bonded within 1.22 times the sum of their covalent radii plus 0.1 Å, and hollows of different stacking aren't told apart.", "search": "The learned potential PET-MAD began 18 scans and 40 guesses with the bonds half made, and refined the lowest, which it also tried at 24 other places. Another learned potential climbed from 32 copies of the lowest tops. DFT tried 1 of the lowest paths, and a lower one may exist. Moves between sites and conformers are taken to be faster than the step. One calculator jumped between all these structures, which is the likely cause of any warning on its trajectory's energy.", "known_errors": ["Against 15 barriers of small molecules on Ru, Rh, Ir and NiAl, derived from measurements (three are those of functionals that match molecular beams, one of them RPBE), the mean absolute error was 0.41 eV (46% of the mean size) in rev-vdW-DF2, 0.50 (55%) in r²SCAN+rVV10, 0.35 (39%) in optB88-vdW and 0.16 (18%) in RPBE. On average rev-vdW-DF2 put the 7 from the gas 0.56 eV (77%) too low, the 5 splittings on the surface 0.29 eV (31%) too low and the 3 recombinations 0.28 eV (22%) too high. In rev-vdW-DF2, 29 differences between them of over 0.2 eV (0.87 on average) were 58% off, and 86% had the right sign. So rev-vdW-DF2 missed our pass mark (0.2 eV and 25%, with differences under 50% off and 85% right in sign). RPBE met it. Trends between faces are barely tested. No measured case had a halogen, a precursor or a large ligand, or was on Mo or a silicide.", "A random 162 steps were searched again on PET-MAD alone, about three times as hard and from another seed. In rev-vdW-DF2 its top was over 0.1 eV lower (about 14% of a typical barrier) in 24, and that much higher in 11. Only 10 of the lower ones were converged saddles that lead to the products, and those were at most 0.5 eV lower.", "As a test of the program alone, VASP made r²SCAN+rVV10 single points on the same structures for 1099 steps of smaller fragments without spin. Its barriers differed from our DFT code's by a mean 0.004 eV (0.6% of their mean size), and by at most 0.03."], "outcome": "On the lowest proposed path DFT couldn't converge this step's saddle, so the barrier is only an estimate, which may be too high or too low. The top is no stationary point: DFT relaxed it with its reacting coordinates held where PET-MAD's path was highest, and with springs on any other bond within the adsorbate that was about to part. ", "reaction_energy_eV": {"rev-vdW-DF2": -0.33, "r²SCAN+rVV10": -0.39, "optB88-vdW": -0.24, "RPBE": -0.19, "range": "0.20 eV, 70% of their mean size (0.15 eV without RPBE)", "signs": "agree"}, "in_rev-vdW-DF2": {"apart": {"SiI2CH3*": "Si to 1 Si", "CH3*": "C to 1 Si", "SiI2*": "Si to 1 Si and 1 W"}, "at_the_top": {"bonds_to_the_slab_Å": {"C1–Si(s)": [2.16], "Si5–W(s)": [2.51], "Si5–Si(s)": [2.63, 2.82]}, "own_bonds_Å": {"C1–H2": 1.11, "C1–H3": 1.1, "C1–H4": 1.1, "C1–Si5": 2.17, "Si5–I6": 2.53, "Si5–I7": 2.54}, "bader_charge_e": -0.42, "bader_charges_e": {"C1": -0.76, "H2": 0.08, "H3": 0.06, "H4": 0.06, "Si5": 1.0, "I6": -0.43, "I7": -0.42}, "work_function_eV": {"clean": 4.63, "with_it": 4.61}, "d_band_centre_of_the_bonded_atoms_when_clean_eV": -0.31, "largest_move_of_a_slab_atom_Å": 0.19, "wavenumbers_cm-1": "193i 23 35 40 59 67 106 165 209 249 309 345 394 619 709 1217 1353 1368 2888 2932 3015", "structure_Å": "C1 0.00 0.00 2.14; H2 -0.38 -0.45 3.08; H3 1.09 -0.13 2.24; H4 -0.27 1.07 2.19; Si5 -1.50 -1.38 1.37; I6 -3.39 -0.43 2.76; I7 -0.66 -3.37 2.72; Si(s) 0.31 -0.04 0.01; W(s) -1.64 -1.45 -1.13; Si(s) -3.23 -3.18 0.06"}}, "doubts": ["Some of these results are doubtful; see the notes after them."], "notes_on_the_results": {"doubts": ["SiI2* has a pose 0.14 eV lower in rev-vdW-DF2 that counts as broken, though its I–Si distance is only 3.29 Å, so its energy depends on where a bond is taken to end."]}, "run_times": ["a search for a fragment's poses with the learned potential PET-MAD (91 atoms): 445 s on 16 vCPUs (Intel Xeon).", "a search for a step's saddles with the learned potential PET-MAD (91 atoms): 1,320 s on 16 vCPUs (Intel Xeon).", "rev-vdW-DF2 search for a saddle and its ends in our DFT code, with the learned potential PET-MAD choosing the steps, 2 runs (91 atoms): 1,041 to 2,668 s each on 16 vCPUs (Intel Xeon).", "rev-vdW-DF2 relaxation of a slab in our DFT code (84 atoms): 26 s on 16 vCPUs (AMD EPYC).", "rev-vdW-DF2 single point on a slab in our DFT code, with a search for lower electronic states, 3 runs (84 to 91 atoms): 16 to 895 s each on 16 vCPUs (AMD EPYC, Intel Xeon).", "r²SCAN+rVV10 single point on a slab in our DFT code, with a search for lower electronic states, 2 runs (84 to 91 atoms): 82 to 101 s each on 16 vCPUs (AMD EPYC).", "optB88-vdW single point on a slab in our DFT code, with a search for lower electronic states, 2 runs (84 to 91 atoms): 29 to 37 s each on 16 vCPUs (AMD EPYC).", "RPBE single point on a slab in our DFT code, with a search for lower electronic states, 2 runs (84 to 91 atoms): 19 to 29 s each on 16 vCPUs (AMD EPYC).", "searches for saddles and their ends with a learned potential, and not DFT (91 atoms): 13 s on one shared H100.", "rev-vdW-DF2 force constants of an adsorbate by finite differences in our DFT code, 2 runs (91 atoms): 186 to 513 s each on 16 vCPUs (AMD EPYC, Intel Xeon)."]}